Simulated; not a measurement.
{"formula": "Bi2CuS3", "space_group": "P-1", "property": "refractive index and optical absorption", "method": {"name": "r²SCAN+rVV10 by independent particles, moved to HSE06's gap, without excitons, local fields, phonons or spin–orbit coupling", "program": "dft", "known_error": "In our tests on 54 crystals with direct gaps over 1.2 eV, it missed the refractive index measured below the gap by 3% on average, while Abbe numbers were about a quarter too high, and absorption near the edge was often only half the measured."}, "notes": ["If p, d or f levels of Bi form a band edge, spin–orbit coupling mixes them, which can brighten a weak or forbidden transition, though not one that parity forbids, and can shrink the spread between polarisations.", "The onsets share the error of HSE06's gap. In our tests on 80 compounds of Cu or Ag, HSE06 missed the measured gap by 0.35 eV on average, and was usually too narrow.", "Coordinates of k are in the reciprocal axes of the conventional cell.", "The remaining notes are on the crystal's structure and ground state.", "The ground state's band edges weren't searched for again with spin–orbit coupling, so its gap with that may be too wide. The ground state's two gaps alone don't show whether spin–orbit coupling has inverted the bands.", "r²SCAN+rVV10 puts Cu's and Ag's filled d levels too high, so such a compound's gap is typically 0.6 to 1.1 eV too narrow, and can close."], "caution": "Some of these results are doubtful; see the notes after them.", "structure": {"cell": {"a": 6.75, "b": 7.409, "c": 13.277, "alpha": 91.19, "beta": 85.68, "gamma": 63.19}, "sites": [["Bi", "2i", 0.0912, 0.215, 0.4233], ["Bi", "2i", 0.0567, 0.0388, 0.8323], ["Bi", "2i", 0.2996, 0.4082, 0.9242], ["Bi", "2i", 0.3502, 0.4212, 0.3163], ["Cu", "2i", 0.2426, 0.2022, 0.6138], ["Cu", "2i", 0.3379, 0.124, 0.1438], ["S", "2i", 0.0697, 0.2322, 0.0256], ["S", "2i", 0.0673, 0.371, 0.7692], ["S", "2i", 0.2623, 0.8968, 0.6411], ["S", "2i", 0.2791, 0.4448, 0.534], ["S", "2i", 0.3376, 0.8754, 0.2311], ["S", "2i", 0.4858, 0.6912, 0.8912]], "relaxed_in": "r²SCAN+rVV10", "starting_structure": "a calculated one from the Alexandria database"}, "values": {"refractive_index_at_long_wavelengths": 3.59, "electronic_permittivity": 12.9, "refractive_index_at_589_nm": 4.05, "refractive_index_at_589_nm_by_polarisation": {"at 31° from b": 3.73, "at 47° from a": 3.92, "at 35° from c": 4.47}, "birefringence_at_long_wavelengths": 0.47, "birefringence_at_589_nm": 0.748, "abbe_number": null, "onset_of_direct_absorption_at_1_per_μm_eV": 1.27, "onset_above_band_gap_eV": 0.6, "onset_of_direct_absorption_at_10_per_μm_eV": 1.56, "direct_absorption_at_589_nm_per_μm": 22, "efficiency_of_an_ideal_solar_cell_0.5_μm_thick_by_direct_absorption_percent": 13.9}, "ground_state": {"method": "r²SCAN+rVV10", "program": "dft", "energy_above_hull_meV_per_atom": 127, "magnetic_order": "none"}, "notes_on_the_results": {"notes": ["Every transition is moved up by 0.37 eV, which makes the least direct gap 1.04 eV, as in HSE06. The band gap in HSE06 is 0.67 eV, and without phonons nothing is absorbed between the two.", "The transition across r²SCAN+rVV10's least direct gap, at the zone-boundary point k = (0.5, 0, 0.5), is forbidden or nearly so: its Kane energy 2|p|²/m is under 0.01 eV. The first transition at that point whose mean Kane energy is 1 eV or more lies 0.79 eV higher.", "Some polarisation reaches 1 per μm at 1.21 eV, and at 1.43 eV all of them do, a spread of 0.22 eV. The first polarisation lies at 51° from a and the last at 37° from c, 85° apart.", "Up to 8 eV, the mean ε₂, smoothed by 0.1 eV, has a peak of 16 at 3.5 eV.", "Light of 589 nm lies above the direct gap, so the index there is the real part of a complex one, which we haven't tested and which can change fast with the wavelength. The mean index doesn't rise from 656 nm to 486, where it is 4.07 and 4.01, so it has no Abbe number.", "Sunlight (AM1.5G) offers 61.1 mA/cm² above the band gap of 0.67 eV, of which a film 500 nm thick on a mirror, with no reflection at its front, absorbs 39.5 by direct transitions. With only the radiative loss of a perfect absorber with that gap, a film's efficiency would be 13.9%. With so indirect a gap a real film also absorbs with a phonon's help, as silicon does, and could be far more efficient.", "Spin–orbit coupling, which is left out, narrows the least direct gap by 0.17 eV, and may move the onsets by as much."]}, "run_times": {"this_property": ["HSE06 single point with band energies (24 atoms, 24 k-points, bands at 6 k-points): 57 s on 32 vCPUs (Intel Xeon).", "HSE06 single point (24 atoms, 24 k-points): 45 s on 32 vCPUs (Intel Xeon).", "r²SCAN+rVV10 single point with independent-particle optics (24 atoms, 60 k-points, 30-point k-mesh for the optics, 242 bands, k·p interpolation between the k-points): 95 s on 16 vCPUs (Intel Xeon).", "r²SCAN+rVV10 single point with independent-particle optics (24 atoms, 60 k-points, 1 k-point for the optics, 36 empty bands): 64 s on 16 vCPUs (Intel Xeon).", "Together these used 97 vCPU-minutes."]}}